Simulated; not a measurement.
{"formula": "RbAgZrBr6", "space_group": "P-31c", "property": "relaxed structure and formation energy", "method": {"name": "r²SCAN+rVV10", "program": "dft"}, "notes": ["A learned potential took the relaxation's first steps, and DFT finished it. No distortion of lower symmetry was looked for, except any that an order of spins or orbitals brings, so the crystal may be unstable against one.", "The hull is built from a list of measured and predicted phases of these elements, in the same method. Most of those were relaxed by a learned potential and then loosely by DFT, which in a few left the potential's cell as it was.", "In our tests the cohesive energies of 22 transition metals missed by 0.4 eV per atom on average, and a compound carries its elements' errors in proportion.", "Our list of phases has no other structure of this formula, so none was compared.", "r²SCAN+rVV10 puts Cu's and Ag's filled d levels too high, so such a compound's gap is typically 1 to 2 eV too narrow, and can close."], "structure": {"cell": {"a": 7.224, "c": 13.992}, "sites": [["Rb", "2b", 0, 0, 0], ["Ag", "2c", "1/3", "2/3", 0.25], ["Zr", "2d", "2/3", "1/3", 0.25], ["Br", "12i", 0.0229, 0.3888, 0.6391]], "relaxed_in": "r²SCAN+rVV10", "before_relaxation": {"source": "a calculated one from the Alexandria database", "space_group": "P-31c", "cell": {"a": 7.347, "c": 14.877}, "sites": [["Rb", "2b", 0, 0, 0], ["Ag", "2c", "1/3", "2/3", 0.25], ["Zr", "2d", "2/3", "1/3", 0.25], ["Br", "12i", 0.0258, 0.3889, 0.6454]]}}, "values": {"formation_energy_eV_per_atom": -1.413, "energy_above_hull_meV_per_atom": 54, "cohesive_energy_eV_per_atom": 3.51, "band_gap_eV": 2.25, "gap_is_direct": true, "least_direct_gap_eV": 2.25, "density_g_per_cm3": 4.01, "volume_Å3_per_atom": 35.14, "magnetic_order": "none", "dimensions_of_bonding": 3, "is_polar": false, "nearest_neighbours_Å": {"Zr–Br": 2.64, "Ag–Br": 2.86, "Rb–Br": 3.35}, "neighbours": {"Rb": "6 Br at 3.35 Å [RbBr₆ octahedron]", "Ag": "6 Br at 2.86 Å [AgBr₆ octahedron, angles 77 to 98°]", "Zr": "6 Br at 2.64 Å [ZrBr₆ octahedron, angles 85 to 98°]", "Br": "1 Zr at 2.64 Å, 1 Ag at 2.86 Å (Zr–Br–Ag 99°) and 1 Rb at 3.35 Å"}, "lowest_mixture_of_other_formulas": [{"formula": "Rb2ZrBr6", "space_group": "Fm-3m", "share_of_atoms": 0.5, "formation_energy_eV_per_atom": -1.861, "structure_is_by_analogy": true}, {"formula": "ZrBr4", "space_group": "P2/c", "share_of_atoms": 0.278, "formation_energy_eV_per_atom": -1.582, "structure_is_by_analogy": true}, {"formula": "AgBr", "space_group": "Fm-3m", "share_of_atoms": 0.222, "formation_energy_eV_per_atom": -0.436, "structure_is_from": "the Materials Project"}], "energy_above_that_mixture_meV_per_atom": 54}, "notes_on_the_results": {"notes": ["Through its 6 Br, Ag shares edges with 3 Zr. Through its 6 Br, Zr shares edges with 3 Ag. That count leaves out Rb.", "The formation energy is relative to bcc Rb, fcc Ag, ω-Zr (lower in r²SCAN+rVV10 than its usual form) and solid Br₂.", "No moments survive from a start with parallel spins.", "The band gap is direct, at Γ."], "on_the_method": {"known_error": "On compounds with a large volume per atom in our tests, it missed measured formation enthalpies by 0.06 eV per atom and volumes by 1.7% on average. Its competing phases and elements may have used any of our builds. Put on one zero, their energies agreed within 0.13 meV per atom in nine of ten, but about one magnetic run in fifty ended in another state."}}, "run_times": {"relaxation_and_ground_state": ["The learned potential PET-MAD, first guess at the structure, which DFT may not use (18 atoms): 10 s on 4 vCPUs (AMD EPYC).", "r²SCAN+rVV10 single point (18 atoms, 32 k-points, spin-polarised): 12 s on 16 vCPUs (Intel Xeon).", "r²SCAN+rVV10 relaxation, 2 runs (18 atoms): 7 s (75 k-points, 2 steps) and 17 s (32 k-points, 8 steps) on 16 vCPUs (Intel Xeon).", "r²SCAN+rVV10 single point with band energies, 2 runs (18 atoms, 32 k-points): 12 s (bands at 28 k-points) and 14 s (bands at 9 k-points) on 16 vCPUs (Intel Xeon).", "Together these used 17 vCPU-minutes."]}}